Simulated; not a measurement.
{"series": "SiH2I2* → SiH2I* + I* on CoSi₂(111)", "what_changes": "the layer that covers the face", "about": "These values are gathered from the members' own records, and the series may have further members that aren't given here. A pair of members is compared in the methods that have both. The methods disagree on it if two put it in opposite orders, each by more than any stated margin, and it's otherwise too close to tell if one is within that margin. Signs are counted likewise. A percentage is null where the mean size is within the margin. Agreement between methods doesn't show that they're right.", "quantities": [{"quantity": "the top above the free molecule, in eV", "methods_and_checks": ["Plane-wave PAW DFT. rev-vdW-DF2 made the structures and vibrations, from starts that learned potentials proposed, and r²SCAN+rVV10, optB88-vdW and RPBE are single points on those structures. optB88-vdW is close kin to rev-vdW-DF2, so their agreement shows little. RPBE has no dispersion, so it binds large fragments too weakly, to the slab and to each other. A star marks what is adsorbed. Energies are electronic, with no zero-point energy unless they say so. PET-MAD ran with D3 dispersion. A covered cell keeps its whole layer, and no barrier to getting through that is counted. Against 15 barriers of small molecules on Ru, Rh, Ir and NiAl, derived from measurements (three are those of functionals that match molecular beams, one of them RPBE), the mean absolute error was 0.41 eV (46% of the mean size) in rev-vdW-DF2, 0.50 (55%) in r²SCAN+rVV10, 0.35 (39%) in optB88-vdW and 0.16 (18%) in RPBE. On average rev-vdW-DF2 put the 7 from the gas 0.56 eV (77%) too low, the 5 splittings on the surface 0.29 eV (31%) too low and the 3 recombinations 0.28 eV (22%) too high. In rev-vdW-DF2, 29 differences between them of over 0.2 eV (0.87 on average) were 58% off, and 86% had the right sign. So rev-vdW-DF2 missed our pass mark (0.2 eV and 25%, with differences under 50% off and 85% right in sign). RPBE met it. Trends between faces are barely tested. No measured case had a halogen, a precursor or a large ligand, or was on Mo or a silicide. That check is of clean faces. Among spectators only two values were checked, water's binding among O on Ru and CO's barrier to burning among O on Rh (with 0.44 of a layer, against the measured 0.5), and the mean absolute error was 0.18 eV (20% of the mean size) in rev-vdW-DF2, 0.33 (37%) in r²SCAN+rVV10, 0.18 (21%) in optB88-vdW and 0.27 (30%) in RPBE. These are too few for a pass."], "members": [{"member": "none", "rev-vdW-DF2": -0.19, "r²SCAN+rVV10": -0.29, "optB88-vdW": -0.17, "RPBE": 0.8}, {"member": "iPr-dad*, 1 in the cell, or 0.7 a nm² (iPr-dad is 1,4-diisopropyl-1,4-diazabutadiene, C8H16N2)", "rev-vdW-DF2": -0.06, "r²SCAN+rVV10": 0.07, "optB88-vdW": -0.2, "RPBE": 1.07}, {"member": "iPr-amd*, 2 in the cell, or 1.3 a nm² (iPr-amd is N,N'-diisopropylacetamidinate, C8H17N2)", "rev-vdW-DF2": -0.2, "r²SCAN+rVV10": -0.31, "optB88-vdW": -0.22, "RPBE": 1.83}, {"member": "PF3*, 2 in the cell, or 1.8 a nm²", "note": "Its own record lists doubts.", "rev-vdW-DF2": -0.1, "r²SCAN+rVV10": -0.06, "optB88-vdW": -0.15, "RPBE": 0.9}, {"member": "CO*, 4 in the cell, or 3.6 a nm²", "note": "Its own record lists doubts.", "rev-vdW-DF2": -0.19, "r²SCAN+rVV10": -0.13, "optB88-vdW": -0.25, "RPBE": 0.87}, {"member": "Co*, 6 in the cell, or 5.4 a nm²", "note": "The Si–I distance is already 3.14 Å in the minimum before this saddle, which is past what counts as a bond. Its own record lists doubts.", "rev-vdW-DF2": -2.7, "r²SCAN+rVV10": -2.57, "optB88-vdW": -2.73, "RPBE": -1.46}, {"member": "Cl*, 10 in the cell, or 9.0 a nm²", "note": "On the lowest proposed path DFT couldn't converge this step's saddle, so the barrier is only an estimate, which may be too high or too low. Its own record lists doubts.", "r²SCAN+rVV10": 2.56, "optB88-vdW": 2.17, "RPBE": 3.0}, {"member": "Si*, 18 in the cell, or 16.1 a nm²", "rev-vdW-DF2": -0.12, "r²SCAN+rVV10": -0.15, "optB88-vdW": -0.12, "RPBE": 0.77}]}]}